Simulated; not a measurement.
{"formula": "Sc2MnIr3Si4", "space_group": "P-4m2", "property": "Mössbauer parameters", "of": {"nucleus": "193Ir"}, "method": {"name": "r²SCAN", "program": "dft", "known_error": "These runs use the DFT code's usual PAW data, as the ground state did."}, "notes": ["The hyperfine field rests on the calculated magnetic order, leaves out its orbital and dipolar parts, which can be as large, and isn't given as a value. It has hardly been tested at this nucleus, and may be several times off.", "Spin–orbit coupling is left out, which can move the gradients at and beside Ir. In our tests it moved some heavy elements' by next to nothing, and Bi's in Bi₂Se₃ by over half.", "The gradients are those of the magnetic state, whose order, uneven filling of the orbitals or slight distortion can give a site a gradient or an asymmetry that the structure's symmetry forbids.", "A range runs over a site's atoms, which the magnetic state makes differ.", "The remaining notes are on the crystal's structure and ground state.", "r²SCAN can give a metal moments that are too large, or that the real one lacks, and can choose the wrong order."], "caution": "The crystal's structure or ground state is in some doubt; see the notes after the results.", "structure": {"cell": {"a": 3.886, "c": 10.399}, "sites": [["Sc", "2g", 0, 0.5, 0.2425], ["Mn", "1a", 0, 0, 0], ["Ir", "1b", 0.5, 0.5, 0], ["Ir", "2g", 0, 0.5, 0.6335], ["Si", "1c", 0.5, 0.5, 0.5], ["Si", "1d", 0, 0, 0.5], ["Si", "2g", 0, 0.5, 0.8593]], "relaxed_in": "r²SCAN", "starting_structure": "a calculated one from the Alexandria database"}, "values": {"sites": {"Ir1": {"isomer_shift_mm_per_s": 0.45, "quadrupole_splitting_mm_per_s": 1.25, "Vzz_1e21_V_per_m2": 8.11, "asymmetry": 0, "Vzz_axis": "along c", "contact_hyperfine_field_T": null}, "Ir2": {"isomer_shift_mm_per_s": 1.44, "quadrupole_splitting_mm_per_s": {"from": -1.94, "to": -1.72}, "Vzz_1e21_V_per_m2": {"from": -12.4, "to": -11.2}, "asymmetry": {"from": 0.07, "to": 0.26}, "Vzz_axis": "along c (towards a neighbouring Si)", "contact_hyperfine_field_T": null}}, "mean_isomer_shift_mm_per_s": 1.11}, "ground_state": {"method": "r²SCAN", "program": "dft", "energy_above_hull_meV_per_atom": 65, "magnetic_order": "antiferromagnetic", "kind_of_order_is_decided_in_this_method": false}, "notes_on_the_results": {"notes": ["The parameters are for atoms at rest. Velocities are for the γ ray of 73 keV. The splitting has the sign of eQVzz, for the ground level's tabulated quadrupole moment Q of +751 mb (Stone, IAEA, INDC(NDS)-0833, 2021). A site's number counts its element's sites in the structure's order.", "At Ir1 the calculation gives a contact hyperfine field of zero.", "At Ir2 the calculation gives a contact hyperfine field of size 0.0 to 5.9 T.", "By Löwdin's projections in the DFT code, Ir1's d orbitals hold 8.11 electrons, and dxy + dx²−y² − (dxz + dyz)/2 − dz² is +0.02, with z along the axis of Vzz; Ir2's d orbitals hold 8.20 electrons, and dxy + dx²−y² − (dxz + dyz)/2 − dz² is +0.05, with z along the axis of Vzz. These counts move charge from anions to cations, so they compare only between sites with like neighbours, and to about 0.03 electron. A positive imbalance makes Vzz more positive, but uneven p orbitals, which aren't counted, often outweigh it.", "The isomer shift is against Ir metal, from the density at the nucleus by a straight line that is fitted to the measured shifts of 7 sites. So few sites make the known error itself unsure, and five of them are complex ions, which we calculated in salts of our own choice.", "The remaining notes are on the crystal's structure and ground state.", "The magnetic order is undecided, since the lowest states are too close to rank with confidence.", "In its magnetic order, a distortion strains the crystal by up to 0.3%, which is averaged out in the structure that is given."]}, "run_times": {"this_property": ["r²SCAN single point with electric field gradients (20 atoms, 576 k-points, spin-polarised): 2.3 min on 16 vCPUs (Intel Xeon).", "r²SCAN single point with electric field gradients on a coarser k-mesh as a check (20 atoms, 300 k-points, spin-polarised): 99 s on 16 vCPUs (Intel Xeon).", "r²SCAN single point (20 atoms, 400 k-points, spin-polarised): 49 s on 16 vCPUs (AMD EPYC).", "Together these used 76 vCPU-minutes."]}}